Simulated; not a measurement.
{"formula": "Sc2CoAuC", "space_group": "P4/mmm", "property": "Bader charges", "method": {"name": "r²SCAN, with Bader's analysis of the density", "program": "our DFT code", "known_error": "In our tests on over 100 crystals, our DFT code's and VASP's mean charges of an element differed by 0.01 e in the median, and by about 0.3 e at most, in perchlorates, where our DFT code's match a calculation with all the electrons."}, "notes": ["A Bader charge is not an oxidation state: in a salt it's usually smaller, and in an alloy it also counts how the atoms share the space.", "Our own script averages the atoms' charges, and gives any maximum of the density on a bond between two like atoms of a non-metal or metalloid to those atoms.", "Electrons between the atoms, as in an electride, count as an atom's unless the density has a maximum there.", "The values leave out spin–orbit coupling.", "The remaining notes are on the crystal's structure and ground state.", "r²SCAN can give a metal moments that are too large, or that the real one lacks, and can choose the wrong order."], "structure": {"cell": {"a": 4.606, "c": 3.609}, "sites": [["Sc", "2e", 0, 0.5, 0.5], ["Co", "1a", 0, 0, 0], ["Au", "1c", 0.5, 0.5, 0], ["C", "1b", 0, 0, 0.5]], "relaxed_in": "r²SCAN", "starting_structure": "a calculated one from the Open Quantum Materials Database"}, "values": {"mean_charges_e": {"Sc": 1.69, "Co": 0.01, "Au": -1.66, "C": -1.73}, "mean_basin_volumes_Å3": {"Sc": 10.4, "Co": 14.5, "Au": 28.5, "C": 12.8}}, "ground_state": {"method": "r²SCAN", "program": "our DFT code", "energy_above_hull_meV_per_atom": 0, "magnetic_order": "antiferromagnetic"}, "run_times": {"this_property": ["Our DFT code, r²SCAN single point with Bader charges (10 atoms, 576 k-points, spin-polarised): 81 s on 4 vCPUs (AMD EPYC)."]}}